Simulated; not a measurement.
{"formula": "Zr3PdPt2Zn2In", "space_group": "Amm2", "property": "optical response and colour of a metal", "method": {"name": "r²SCAN", "program": "dft", "known_error": "In our tests on 21 metals, its reflectance near 633 nm missed the measured one by 4 percentage points in the median, but by 19 to 28 in copper, TiN and AuAl₂, and in an earlier test by 38 in VN."}, "notes": ["The spectrum is that of independent particles, without local fields or spin–orbit coupling. The free electrons' damping isn't calculated, but taken as 0.1 eV. The transitions between bands are smeared by 0.1 eV, and their lifetimes, which would smooth peaks and dips, are left out.", "A reflectance is a flat surface's at normal incidence, and the colour is that of its mirror reflection in daylight. They and ε are means over polarisations. The film is free-standing and has that mean ε, and the sunlight is AM1.5G. The sphere is far smaller than the wavelength, and a value for a range is a mean over photon energy.", "The lowest plasmon is taken as the first energy at which ε₁ rises through zero with an ε₂ under 2, or under 5 if that zero is sharp. The strongest peak of energy loss can lie far higher. Over 8 eV ε₁ often grazes zero, so the plasmon can be many eV wide, and another zero could have counted. Its energy hasn't been tested against measurement."], "values": {"unscreened_plasma_energy_of_free_electrons_eV": 3.44, "least_unscreened_plasma_energy_over_polarisations_eV": 2.03, "polarisation_of_plasmon_and_onset": "along a", "lowest_plasmon_eV": 13.5, "interband_onset_eV": null, "reflectance_percent": {"450 nm": 52, "550 nm": 56, "633 nm": 57, "650 nm": 57}, "permittivity_at_633_nm": {"ε1": 3.7, "ε2": 28}, "interband_ε2": {"0.5 eV": 69, "0.75 eV": 35, "1 eV": 21, "1.25 eV": 19, "1.5 eV": 21, "2 eV": 27, "3 eV": 13, "5 eV": 9.9}, "colour_CIELAB": {"L*": 80, "a*": 0, "b*": 3, "C*": 3}, "sunlight_absorbed_by_an_opaque_piece_percent": 44, "daylight_through_a_10_nm_film_percent": 19, "width_of_hyperbolic_range_eV": 0.0, "absorption_of_a_small_sphere_in_water_um2_per_um3": {"400 to 700 nm": 14, "700 to 1350 nm": 5.0}, "mean_interband_ε2_from_800_to_2500_nm": 29}, "structure": {"cell": {"a": 3.504, "b": 12.627, "c": 7.35}, "sites": [["Zr", "2a", 0, 0, 0], ["Zr", "4d", 0, 0.2076, 0.4087], ["Pd", "2a", 0, 0, 0.6263], ["Pt", "4e", 0.5, 0.1672, 0.1021], ["Zn", "4e", 0.5, 0.1352, 0.7383], ["In", "2b", 0.5, 0, 0.3508]], "relaxed_in": "r²SCAN", "starting_structure": "a calculated one from the Open Quantum Materials Database"}, "ground_state": {"method": "r²SCAN", "program": "dft", "energy_above_hull_meV_per_atom": 0, "magnetic_order": "none"}, "notes_on_the_results": {"notes": ["The free electrons' plasma energy is 3.44 eV (5.1 along a, 2.3 along b and 2.0 along c). The plasmon is given for light polarised along a, where the crystal conducts best. That polarisation's ε₁ first rises through zero at 1.30 eV, but with an ε₂ of 16 that is too damped to count as a plasmon. The lowest zero that is sharp, or has little loss, is the plasmon at 13.50 eV.", "Up to 8 eV, the mean ε₂ of the transitions between bands has a local peak of 28 at 1.8 eV. For light polarised along a, the ε₂ of the transitions between bands is already over 1 at 0.3 eV, the lowest energy that is looked at, so no onset is given. A clear window, in which it stays under 1 just above the plasmon, is looked for only where the plasmon lies under 5 eV.", "At 633 nm, by axis, ε is −0.52 + 23i along a, 4.4 + 29i along b and 7.2 + 31i along c.", "The absorption of a small sphere of it in water has no strong, clear peak between 0.5 and 5 eV, but rises to 49 μm² per μm³ by 5 eV. The sphere's plasmon needs ε₁ near −3.5 and a small ε₂.", "From 2.67 eV to 4.03 eV, ε₁ is negative for one polarisation and positive for another, and that is the widest of several such stretches. But to count as hyperbolic it has to be larger in size than ε₂ in both, and no such range is 0.05 eV wide. Within that stretch it comes nearest at 2.96 eV, where ε is 3.4 + 13i along a, −1.5 + 14i along b and −4.3 + 14i along c."]}, "run_times": {"this_property": ["r²SCAN single point with independent-particle optics (9 atoms, 360 k-points, 180-point k-mesh for the optics, 144 bands, k·p interpolation between the k-points): 1.9 min on 4 vCPUs (AMD EPYC)."]}}